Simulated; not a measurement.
{"material": "In(101) on HfO₂(111) (baddeleyite structure)", "family": "metal films on oxides and halides", "design": {"metal": "In(101)", "substrate": "HfO2(111)"}, "interface": "In(101) on HfO₂(111) (baddeleyite structure)", "metal_structure": "body-centred tetragonal", "model": "A clean film on a clean face, at 0 K. It is strained to a common cell with at least six of its atoms to a layer, and never to a smaller one or a multiple of that, even where the two lattices match, so it usually meets the face at many different sites. The work of adhesion is the work to part them, or twice the metal's surface energy if that is less. The contact angle follows from it by the Young–Dupré equation.", "method": "r²SCAN+rVV10 with PAW at 450 eV, in the DFT code. The learned potential PET-MAD searched for the face's reconstruction and the film's placing, and DFT relaxed the lowest that it found, with the ceramic's lower half held and the film's outer layers rigid. There is no dipole correction. Each material's crystal and surface energy, and an insulator's band edges, were calculated once beforehand, and aren't among this design's timed runs.", "check_against_measurements": {"summary": "The work of adhesion was compared with published wetting, mostly read at second hand (Harding 1970, Ogino 1973, Li 1992, Gladkikh 2015, and others). Nearly all is of liquid drops, whose works were divided by 0.78, the median ratio of the liquids' measured tensions to the calculated surface energies. On 46 pairs, changes were 0.73 J/m² off, against 0.84 for predicting none, but changes of substrate alone were no better than predicting none, and Fe, Co and Ni on silica came out about 1 J/m² too low. So the least change is supported only for a change of metal. A single contact angle, fitted to all pairs, does better, at 0.60. Pairs that reacted in the laboratory were left out, though some are allowed here, such as Ti on MgO. The angle was not scored, and the height and the barrier are unchecked. Three pairs that were found later, on Y₂O₃ and BaTiO₃, were missed by 0.4 to 0.6 J/m², and leave those figures nearly as they are. Only 16 of the listed crystals were compared, so the rest are unchecked, as are films of Sb, Bi and compounds.", "properties": {"work of adhesion": {"bar": "missed, with an error in a change of 0.73 J/m² where at most 0.45 was allowed, and 73% of signs right where 80% were needed", "least_change_taken_as_resolved": "0.8 J/m²"}}, "failed": {"a work of adhesion's change between two substrates": "an error in a change of 0.68 J/m², against a bar of 0.45 and 0.60 for predicting no change"}}, "caution": "Some of these results are doubtful; see the notes after them.", "work_of_adhesion_J_per_m2": 0.57, "work_to_part_J_per_m2": 0.57, "work_to_part_before_sides_relax_J_per_m2": 0.67, "work_to_part_by_PET_MAD_J_per_m2": 0.24, "given_back_as_sides_relax_J_per_m2": {"film": 0.03, "ceramic": 0.07}, "contact_angle_degrees": 85, "metal_surface_energy_J_per_m2": 0.52, "ceramic_surface_energy_mean_of_both_faces_J_per_m2": 1.7, "first_layer_above_highest_ceramic_atom_angstrom": 2.22, "first_layer_to_nearest_ceramic_atom": {"In–O": {"least_angstrom": 2.28, "mean_angstrom": 2.89, "film_atoms": 16, "film_atoms_near_the_least": 5, "near_means_within_angstrom": 0.35}, "In–Hf": {"least_angstrom": 3.23, "mean_angstrom": 3.7, "film_atoms": 16, "film_atoms_near_the_least": 3, "near_means_within_angstrom": 0.35}}, "in_the_top_angstrom_of_a_cell_of_the_bare_face": "4 O and 1 Hf", "area_angstrom2": 146.1, "film_principal_strains": [0.0071, -0.0455], "angle_as_laid_between_film_shortest_in_plane_bond_and_face_shortest_repeat_degrees": 32.9, "k_mesh": [3, 2, 1], "electron_barrier_with_HSE06_edges_eV": 1.42, "ceramic_HSE06_gap_on_its_mesh_eV": 5.71, "barrier_range_over_the_middle_atoms_eV": 0.98, "barrier_definition": "The bulk's HSE06 conduction edge, lined up on the electrostatic potential at the slab's middle atoms, less the slab's r²SCAN+rVV10 Fermi level. The range is the span of those atoms' line-ups. That span is between single sites of a thin, relaxed slab, and isn't the mean's error. In 173 test designs the innermost atoms alone moved the mean by at most about 0.25 eV.", "bulk_HSE06_and_r2SCAN_edges_seconds_on_16_CPUs": 60, "crystals": ["HfO₂ is indexed in P21/c, with a = 5.092 Å, b = 5.184 Å, c = 5.259 Å, β = 99.3°, as DFT relaxed it."], "structure_relaxed_by_PET_MAD": {"cell_angstrom": [[-10.368, 6.702, 0.0], [-11.432, -6.702, 0.0], [0.0, 0.0, 29.675]], "elements": ["O", "O", "O", "O", "O", "O", "O", "O", "O", "O", "O", "O", "Hf", "Hf", "Hf", "Hf", "Hf", "Hf", "Hf", "Hf", "Hf", "Hf", "Hf", "Hf", "O", "O", "O", "O", "O", "O", "O", "O", "O", "O", "O", "O", "O", "O", "O", "O", "O", "O", "O", "O", "O", "O", "O", "O", "Hf", "Hf", "Hf", "Hf", "Hf", "Hf", "Hf", "Hf", "Hf", "Hf", "Hf", "Hf", "O", "O", "O", "O", "O", "O", "O", "O", "O", "O", "O", "O", "O", "O", "O", "O", "O", "O", "O", "O", "O", "O", "O", "O", "Hf", "Hf", "Hf", "Hf", "Hf", "Hf", "Hf", "Hf", "Hf", "Hf", "Hf", "Hf", "O", "O", "O", "O", "O", "O", "O", "O", "O", "O", "O", "O", "In", "In", "In", "In", "In", "In", "In", "In", "In", "In", "In", "In", "In", "In", "In", "In", "In", "In", "In", "In", "In", "In", "In", "In", "In", "In", "In", "In", "In", "In", "In", "In", "In", "In", "In", "In", "In", "In", "In", "In", "In", "In", "In", "In", "In", "In", "In", "In", "In", "In", "In", "In", "In", "In", "In", "In", "In", "In", "In", "In", "In", "In", "In", "In"], "positions_angstrom": [[-11.227, 3.54, 5.5], [-15.392, -3.162, 5.5], [-8.126, -3.162, 5.5], [-15.594, 2.864, 5.762], [-8.328, 2.864, 5.762], [-12.493, -3.838, 5.762], [-3.152, -1.296, 5.832], [-17.686, -1.296, 5.832], [-10.419, -1.296, 5.832], [-6.62, -0.48, 6.024], [-9.721, 6.222, 6.024], [-13.886, -0.48, 6.024], [-11.572, 5.24, 6.432], [-15.737, -1.462, 6.432], [-8.47, -1.462, 6.432], [-4.905, -1.871, 6.506], [-8.006, 4.831, 6.506], [-12.171, -1.871, 6.506], [-10.209, 2.302, 6.684], [-14.374, -4.4, 6.684], [-17.475, 2.302, 6.684], [-14.167, 1.568, 6.77], [-6.9, 1.568, 6.77], [-11.066, -5.134, 6.77], [-8.804, 0.674, 7.08], [-1.537, 0.674, 7.08], [-16.07, 0.674, 7.08], [-12.116, 1.566, 7.152], [-4.849, 1.566, 7.152], [-9.015, -5.136, 7.152], [-9.922, 4.088, 7.614], [-14.088, -2.614, 7.614], [-6.821, -2.614, 7.614], [-14.239, 3.426, 7.744], [-6.973, 3.426, 7.744], [-11.138, -3.276, 7.744], [-4.659, -0.916, 8.302], [-19.192, -0.916, 8.302], [-11.925, -0.916, 8.302], [-12.094, 5.121, 8.471], [-16.26, -1.581, 8.471], [-8.993, -1.581, 8.471], [-14.103, 0.906, 8.705], [-6.836, 0.906, 8.705], [-11.001, -5.796, 8.705], [-10.193, 1.838, 8.887], [-2.926, 1.838, 8.887], [-17.46, 1.838, 8.887], [-12.096, 0.87, 9.251], [-4.829, 0.87, 9.251], [-19.362, 0.87, 9.251], [-8.703, 0.379, 9.336], [-1.436, 0.379, 9.336], [-15.97, 0.379, 9.336], [-13.953, 4.411, 9.484], [-18.118, -2.291, 9.484], [-10.852, -2.291, 9.484], [-10.546, 3.918, 9.6], [-14.714, -2.783, 9.601], [-7.443, -2.781, 9.603], [-12.404, 2.95, 9.975], [-5.142, 2.943, 9.973], [-9.297, -3.75, 9.98], [-5.439, -2.82, 10.188], [-8.54, 3.89, 10.176], [-12.712, -2.806, 10.184], [-3.278, -0.341, 10.369], [-17.823, -0.342, 10.364], [-10.552, -0.35, 10.373], [-10.726, 5.712, 10.548], [-14.901, -0.994, 10.556], [-7.619, -0.993, 10.551], [-8.421, 1.366, 11.116], [-12.552, -5.327, 11.126], [-15.704, 1.349, 11.132], [-12.71, 0.721, 11.256], [-5.44, 0.705, 11.255], [-19.982, 0.725, 11.257], [-10.527, 3.261, 11.755], [-14.703, -3.465, 11.757], [-7.426, -3.47, 11.772], [-13.824, 4.126, 11.797], [-6.55, 4.126, 11.797], [-10.723, -2.598, 11.812], [-15.739, 3.185, 12.108], [-8.477, 3.2, 12.094], [-12.662, -3.487, 12.108], [-12.426, 2.541, 12.138], [-5.173, 2.521, 12.138], [-9.309, -4.168, 12.156], [-7.362, -0.034, 12.332], [-0.088, -0.05, 12.323], [-14.589, -0.037, 12.324], [-3.798, -0.479, 12.382], [-18.356, -0.469, 12.367], [-11.053, -0.483, 12.394], [-5.643, -1.423, 12.833], [-8.744, 5.287, 12.791], [-12.92, -1.412, 12.781], [-1.859, -0.58, 13.034], [-16.386, -0.606, 13.074], [-9.124, -0.591, 13.024], [-14.273, 1.914, 13.074], [-7.025, 1.928, 13.083], [-11.195, -4.785, 13.148], [-11.381, 1.256, 13.374], [-4.16, 1.232, 13.401], [-18.714, 1.205, 13.411], [-23.29, -0.389, 15.937], [-20.728, -2.164, 15.838], [-19.012, 0.635, 15.772], [-18.011, -3.584, 16.062], [-16.388, -1.007, 15.447], [-16.278, 2.254, 15.989], [-25.969, 1.206, 15.7], [-13.943, -2.888, 15.81], [-13.725, 0.494, 16.126], [-24.81, -2.994, 15.796], [-21.682, 2.183, 15.581], [-11.188, -1.273, 16.019], [-22.322, -4.823, 15.498], [-18.95, 3.871, 16.032], [-19.668, -6.269, 15.964], [-27.547, -1.401, 15.605], [-22.656, 1.04, 18.761], [-20.089, -0.654, 18.647], [-19.822, 2.654, 18.794], [-17.445, -2.221, 18.797], [-17.216, 1.031, 18.752], [-16.956, 4.428, 18.743], [-14.904, -3.997, 18.655], [-14.629, -0.66, 18.823], [-14.378, 2.732, 18.686], [-25.551, -0.605, 18.665], [-12.086, -2.405, 18.74], [-11.758, 1.054, 18.763], [-22.973, -2.335, 18.636], [-9.24, -0.698, 18.738], [-20.37, -3.968, 18.705], [-17.778, -5.638, 18.701], [-23.691, -0.449, 21.476], [-21.099, -2.124, 21.476], [-20.833, 1.227, 21.476], [-18.507, -3.8, 21.476], [-18.241, -0.449, 21.476], [-17.975, 2.902, 21.476], [-15.915, -5.475, 21.476], [-15.649, -2.124, 21.476], [-15.383, 1.227, 21.476], [-26.549, -2.124, 21.476], [-13.057, -3.8, 21.476], [-12.791, -0.449, 21.476], [-23.957, -3.8, 21.476], [-10.199, -2.124, 21.476], [-21.365, -5.475, 21.476], [-18.773, -7.151, 21.476], [-21.773, -0.286, 24.175], [-19.181, -1.962, 24.175], [-18.915, 1.389, 24.175], [-16.589, -3.637, 24.175], [-16.323, -0.286, 24.175], [-16.057, 3.065, 24.175], [-24.365, 1.389, 24.175], [-13.731, -1.962, 24.175], [-13.465, 1.389, 24.175], [-24.631, -1.962, 24.175], [-21.507, 3.065, 24.175], [-10.873, -0.286, 24.175], [-22.039, -3.637, 24.175], [-18.649, 4.74, 24.175], [-19.447, -5.312, 24.175], [-27.223, -0.286, 24.175]]}, "structure_relaxed_by_DFT": {"cell_angstrom": [[-10.368, 6.702, 0.0], [-11.432, -6.702, 0.0], [0.0, 0.0, 29.675]], "elements": ["O", "O", "O", "O", "O", "O", "O", "O", "O", "O", "O", "O", "Hf", "Hf", "Hf", "Hf", "Hf", "Hf", "Hf", "Hf", "Hf", "Hf", "Hf", "Hf", "O", "O", "O", "O", "O", "O", "O", "O", "O", "O", "O", "O", "O", "O", "O", "O", "O", "O", "O", "O", "O", "O", "O", "O", "Hf", "Hf", "Hf", "Hf", "Hf", "Hf", "Hf", "Hf", "Hf", "Hf", "Hf", "Hf", "O", "O", "O", "O", "O", "O", "O", "O", "O", "O", "O", "O", "O", "O", "O", "O", "O", "O", "O", "O", "O", "O", "O", "O", "Hf", "Hf", "Hf", "Hf", "Hf", "Hf", "Hf", "Hf", "Hf", "Hf", "Hf", "Hf", "O", "O", "O", "O", "O", "O", "O", "O", "O", "O", "O", "O", "In", "In", "In", "In", "In", "In", "In", "In", "In", "In", "In", "In", "In", "In", "In", "In", "In", "In", "In", "In", "In", "In", "In", "In", "In", "In", "In", "In", "In", "In", "In", "In", "In", "In", "In", "In", "In", "In", "In", "In", "In", "In", "In", "In", "In", "In", "In", "In", "In", "In", "In", "In", "In", "In", "In", "In", "In", "In", "In", "In", "In", "In", "In", "In"], "positions_angstrom": [[-11.227, 3.54, 5.5], [-15.392, -3.162, 5.5], [-8.126, -3.162, 5.5], [-15.594, 2.864, 5.762], [-8.328, 2.864, 5.762], [-12.493, -3.838, 5.762], [-3.152, -1.296, 5.832], [-17.686, -1.296, 5.832], [-10.419, -1.296, 5.832], [-6.62, -0.48, 6.024], [-9.721, 6.222, 6.024], [-13.886, -0.48, 6.024], [-11.572, 5.24, 6.432], [-15.737, -1.462, 6.432], [-8.47, -1.462, 6.432], [-4.905, -1.871, 6.506], [-8.006, 4.831, 6.506], [-12.171, -1.871, 6.506], [-10.209, 2.302, 6.684], [-14.374, -4.4, 6.684], [-17.475, 2.302, 6.684], [-14.167, 1.568, 6.77], [-6.9, 1.568, 6.77], [-11.066, -5.134, 6.77], [-8.804, 0.674, 7.08], [-1.537, 0.674, 7.08], [-16.07, 0.674, 7.08], [-12.116, 1.566, 7.152], [-4.849, 1.566, 7.152], [-9.015, -5.136, 7.152], [-9.922, 4.088, 7.614], [-14.088, -2.614, 7.614], [-6.821, -2.614, 7.614], [-14.239, 3.426, 7.744], [-6.973, 3.426, 7.744], [-11.138, -3.276, 7.744], [-4.659, -0.916, 8.302], [-19.192, -0.916, 8.302], [-11.925, -0.916, 8.302], [-12.094, 5.121, 8.471], [-16.26, -1.581, 8.471], [-8.993, -1.581, 8.471], [-14.103, 0.906, 8.705], [-6.836, 0.906, 8.705], [-11.001, -5.796, 8.705], [-10.193, 1.838, 8.887], [-2.926, 1.838, 8.887], [-17.46, 1.838, 8.887], [-12.096, 0.87, 9.251], [-4.829, 0.87, 9.251], [-19.362, 0.87, 9.251], [-8.703, 0.379, 9.336], [-1.436, 0.379, 9.336], [-15.97, 0.379, 9.336], [-13.953, 4.411, 9.484], [-18.118, -2.291, 9.484], [-10.852, -2.291, 9.484], [-10.544, 3.911, 9.624], [-14.703, -2.791, 9.628], [-7.444, -2.794, 9.627], [-12.414, 2.95, 9.948], [-5.151, 2.944, 9.949], [-9.313, -3.748, 9.951], [-5.438, -2.819, 10.149], [-8.542, 3.897, 10.148], [-12.71, -2.806, 10.153], [-3.285, -0.339, 10.352], [-17.816, -0.347, 10.338], [-10.553, -0.343, 10.351], [-10.734, 5.705, 10.526], [-14.901, -0.998, 10.528], [-7.632, -1.0, 10.538], [-8.366, 1.389, 11.061], [-12.536, -5.322, 11.082], [-15.675, 1.358, 11.086], [-12.698, 0.723, 11.225], [-5.428, 0.716, 11.229], [-19.957, 0.706, 11.234], [-10.518, 3.208, 11.695], [-14.692, -3.511, 11.688], [-7.403, -3.548, 11.68], [-13.838, 4.116, 11.742], [-6.564, 4.104, 11.751], [-10.739, -2.604, 11.774], [-15.738, 3.182, 12.107], [-8.474, 3.19, 12.089], [-12.648, -3.5, 12.122], [-12.433, 2.542, 12.145], [-5.16, 2.523, 12.142], [-9.29, -4.15, 12.203], [-7.341, -0.03, 12.32], [-0.07, -0.051, 12.306], [-14.593, -0.047, 12.306], [-3.805, -0.498, 12.373], [-18.37, -0.497, 12.343], [-11.083, -0.488, 12.383], [-5.683, -1.432, 12.737], [-8.779, 5.26, 12.738], [-12.962, -1.412, 12.705], [-1.857, -0.57, 12.967], [-16.39, -0.618, 12.99], [-9.133, -0.514, 12.942], [-14.275, 1.898, 13.031], [-7.021, 1.924, 13.067], [-11.194, -4.817, 13.099], [-11.409, 1.239, 13.338], [-4.167, 1.209, 13.362], [-18.718, 1.14, 13.388], [-23.243, -0.346, 15.759], [-20.607, -1.993, 15.627], [-18.874, 0.634, 15.726], [-18.06, -3.732, 15.792], [-16.338, -1.138, 15.383], [-16.285, 2.308, 15.701], [-25.928, 1.154, 15.667], [-13.86, -2.952, 15.404], [-13.699, 0.562, 15.986], [-24.862, -2.917, 15.482], [-21.591, 2.168, 15.5], [-11.187, -1.258, 15.855], [-22.291, -4.633, 15.385], [-19.019, 3.951, 15.041], [-19.834, -6.328, 15.835], [-27.622, -1.337, 15.569], [-22.526, 1.214, 18.548], [-19.954, -0.464, 18.518], [-19.737, 2.944, 18.188], [-17.357, -2.111, 18.505], [-17.145, 1.256, 18.526], [-17.08, 4.589, 18.433], [-14.823, -3.837, 18.309], [-14.619, -0.491, 18.633], [-14.393, 3.073, 18.358], [-25.33, -0.473, 18.507], [-12.098, -2.278, 18.512], [-11.802, 1.337, 18.472], [-22.736, -2.197, 18.353], [-9.352, -0.524, 18.564], [-20.161, -3.851, 18.416], [-17.644, -5.625, 18.479], [-23.682, -0.547, 21.223], [-21.09, -2.222, 21.223], [-20.824, 1.128, 21.223], [-18.499, -3.898, 21.223], [-18.232, -0.547, 21.223], [-17.966, 2.804, 21.223], [-15.907, -5.573, 21.223], [-15.64, -2.222, 21.223], [-15.374, 1.128, 21.223], [-26.54, -2.222, 21.223], [-13.049, -3.898, 21.223], [-12.782, -0.547, 21.223], [-23.948, -3.898, 21.223], [-10.191, -2.222, 21.223], [-21.357, -5.573, 21.223], [-18.765, -7.249, 21.223], [-21.765, -0.384, 23.922], [-19.173, -2.06, 23.922], [-18.907, 1.291, 23.922], [-16.581, -3.735, 23.922], [-16.315, -0.384, 23.922], [-16.049, 2.967, 23.922], [-24.357, 1.291, 23.922], [-13.723, -2.06, 23.922], [-13.457, 1.291, 23.922], [-24.623, -2.06, 23.922], [-21.499, 2.967, 23.922], [-10.865, -0.384, 23.922], [-22.031, -3.735, 23.922], [-18.641, 4.642, 23.922], [-19.439, -5.411, 23.922], [-27.215, -0.384, 23.922]]}, "notes_on_the_results": {"warnings": ["The first layer's atoms have moved sideways against one another by 0.7 Å in rms, so that layer has turned or rearranged under the rest of the film, and the results are for that structure. In PET-MAD this placing takes 0.24 J/m² to part, against a median of 0.24 for all 16."]}, "run_times": ["search of a film's placings with PET-MAD (172 atoms): 165 s on 16 vCPUs (AMD EPYC).", "r²SCAN+rVV10 relaxation of a slab, 5 runs (64 to 172 atoms): 76 to 2,103 s each on 16 vCPUs (AMD EPYC).", "r²SCAN+rVV10 levels of a slab (172 atoms): 202 s on 16 vCPUs (Intel Xeon)."]}